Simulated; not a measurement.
{"formula": "SrTe2", "space_group": "I4/mcm", "property": "refractive index and optical absorption", "method": {"name": "r²SCAN+rVV10 by independent particles, moved to HSE06's gap, without excitons, local fields, phonons or spin–orbit coupling", "program": "dft", "known_error": "In our tests on 54 crystals with direct gaps over 1.2 eV, it missed the refractive index measured below the gap by 3% on average, while Abbe numbers were about a quarter too high, and absorption near the edge was often only half the measured."}, "notes": ["Local fields, which are strong in a molecule or a molecular ion, would lower the index most along its bonds, and can halve the birefringence. If p, d or f levels of Te form a band edge, spin–orbit coupling mixes them, which can brighten a weak or forbidden transition, though not one that parity forbids, and can shrink the spread between polarisations.", "Coordinates of k are in the reciprocal axes of the conventional cell.", "The remaining notes are on the crystal's structure and ground state.", "Without spin–orbit coupling, a narrow gap in r²SCAN+rVV10 of a compound of Sb, Te, Hg or Tl can be too wide as well as too narrow."], "caution": "Some of these results are doubtful; see the notes after them.", "structure": {"cell": {"a": 7.025, "c": 8.377}, "sites": [["Sr", "4a", 0, 0, 0.25], ["Te", "8h", 0.1403, 0.6403, 0]], "relaxed_in": "r²SCAN+rVV10", "starting_structure": "a calculated one, made by putting other elements into a structure from the Materials Project or the Crystallography Open Database and relaxing it with the learned potential PET-OMat"}, "values": {"refractive_index_at_long_wavelengths": 2.85, "electronic_permittivity": 8.13, "refractive_index_at_589_nm": 3.64, "refractive_index_at_589_nm_by_polarisation": {"across c": 4.06, "along c": 2.62}, "birefringence_at_long_wavelengths": 0.699, "birefringence_at_589_nm": 1.433, "abbe_number": null, "onset_of_direct_absorption_at_1_per_μm_eV": 2.09, "onset_above_band_gap_eV": 1.2, "onset_of_direct_absorption_at_10_per_μm_eV": 2.29, "direct_absorption_at_589_nm_per_μm": 1.5, "efficiency_of_an_ideal_solar_cell_0.5_μm_thick_by_direct_absorption_percent": 6.6}, "ground_state": {"method": "r²SCAN+rVV10", "program": "dft", "energy_above_hull_meV_per_atom": 13, "magnetic_order": "none"}, "notes_on_the_results": {"notes": ["Every transition is moved up by 0.44 eV, which makes the least direct gap 2.07 eV, as in HSE06. The band gap in HSE06 is 0.89 eV, and without phonons nothing is absorbed between the two.", "The transition across r²SCAN+rVV10's least direct gap, at a point near k = (0.83, 0.17, 0), is forbidden or nearly so: its Kane energy 2|p|²/m is under 0.01 eV. The first transition at that point whose mean Kane energy is 1 eV or more lies 1.94 eV higher.", "Some polarisation reaches 1 per μm at 2.09 eV, and at 2.22 eV all of them do, a spread of 0.14 eV. By axis, it is first reached at 2.09 eV across c and 2.22 eV along c.", "Up to 9 eV, the mean ε₂, smoothed, has peaks of 6.5 at 2.6 eV, 12 at 3.4 eV, 8.5 at 5.1 eV and 9.4 at 6.3 eV.", "Light of 589 nm lies above the direct gap, so the index there is the real part of a complex one, which we haven't tested and which can change fast with the wavelength. The mean index rises by 0.3328 from 656 to 486 nm, for an Abbe number of 8.0, which doesn't count, since the crystal absorbs at or near those wavelengths.", "Sunlight (AM1.5G) offers 52.1 mA/cm² above the band gap of 0.89 eV, of which a film 500 nm thick on a mirror, with no reflection at its front, absorbs 12.7 by direct transitions. With only the radiative loss of a perfect absorber with that gap, a film's efficiency would be 6.6%. With so indirect a gap a real film also absorbs with a phonon's help, as silicon does, and could be far more efficient.", "Spin–orbit coupling, which is left out, narrows the least direct gap by 0.13 eV, and may move the onsets by as much.", "The onsets share the error of HSE06's gap. In our tests on 27 semiconductors to which it gave under 1 eV, HSE06 missed the measured gap by 0.2 eV on average."]}, "run_times": {"this_property": ["HSE06 single point with band energies (6 atoms, 5×5×5 k-mesh, bands at 6 k-points): 27 s on 16 vCPUs (AMD EPYC).", "r²SCAN+rVV10 single point with independent-particle optics, 2 runs (6 atoms, 192 k-points): 19 s (1 k-point for the optics, 23 empty bands) and 5.0 min (46 empty bands) on 4 vCPUs (AMD EPYC).", "Together these used 28 vCPU-minutes."]}}